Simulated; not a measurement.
{"formula": "CaCo2As2", "space_group": "I4/mmm", "property": "Bader charges", "method": {"name": "r²SCAN, with Bader's analysis of the density", "program": "our DFT code", "known_error": "In our tests on over 100 crystals, our DFT code's and VASP's mean charges of an element differed by 0.01 e in the median, and by about 0.3 e at most, in perchlorates, where our DFT code's match a calculation with all the electrons."}, "notes": ["A Bader charge is not an oxidation state: in a salt it's usually smaller, and in an alloy it also counts how the atoms share the space.", "Our own script averages the atoms' charges, and gives any maximum of the density on a bond between two like atoms of a non-metal or metalloid to those atoms.", "Electrons between the atoms, as in an electride, count as an atom's unless the density has a maximum there.", "The remaining notes are on the crystal's structure and ground state.", "r²SCAN puts the magnetic metals Cr, Fe and Co too low in energy beside many of their compounds, so one that has been made can seem unstable, most of all where that element is among its competing phases.", "r²SCAN can give a metal moments that are too large, or that the real one lacks, and can choose the wrong order."], "structure": {"cell": {"a": 4.009, "c": 10.078}, "sites": [["Ca", "2a", 0, 0, 0], ["Co", "4d", 0, 0.5, 0.25], ["As", "4e", 0, 0, 0.3637]], "relaxed_in": "r²SCAN", "starting_structure": "a calculated one from the Materials Project"}, "values": {"mean_charges_e": {"Ca": 1.41, "Co": 0.0, "As": -0.7}, "mean_basin_volumes_Å3": {"Ca": 13.2, "Co": 13.1, "As": 20.8}}, "ground_state": {"method": "r²SCAN", "program": "our DFT code", "energy_above_hull_meV_per_atom": 1, "magnetic_order": "ferromagnetic"}, "run_times": {"this_property": ["Our DFT code, r²SCAN single point with Bader charges (5 atoms, 1,152 k-points, spin-polarised): 65 s on 4 vCPUs (AMD EPYC)."]}}